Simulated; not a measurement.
{"formula": "Hf6MoSb2", "space_group": "P-62m", "property": "optical response and colour of a metal", "method": {"name": "r²SCAN", "program": "dft", "known_error": "In our tests on 21 metals, its reflectance near 633 nm missed the measured one by 4 percentage points in the median, but by 19 to 28 in copper, TiN and AuAl₂, and in an earlier test by 38 in VN."}, "notes": ["The spectrum is that of independent particles, without local fields or spin–orbit coupling. The free electrons' damping isn't calculated, but taken as 0.1 eV. The transitions between bands are smeared by 0.1 eV, and their lifetimes, which would smooth peaks and dips, are left out.", "A reflectance is a flat surface's at normal incidence, and the colour is that of its mirror reflection in daylight. They and ε are means over polarisations. The film is free-standing and has that mean ε, and the sunlight is AM1.5G. The sphere is far smaller than the wavelength, and a value for a range is a mean over photon energy.", "The lowest plasmon is taken as the first energy at which ε₁ rises through zero with an ε₂ under 2, or under 5 if that zero is sharp. The strongest peak of energy loss can lie far higher. Over 8 eV ε₁ often grazes zero, so the plasmon can be many eV wide, and another zero could have counted. Its energy hasn't been tested against measurement."], "values": {"unscreened_plasma_energy_of_free_electrons_eV": 2.4, "least_unscreened_plasma_energy_over_polarisations_eV": 1.78, "polarisation_of_plasmon_and_onset": "along c", "lowest_plasmon_eV": 18.29, "interband_onset_eV": null, "reflectance_percent": {"450 nm": 51, "550 nm": 52, "633 nm": 52, "650 nm": 53}, "permittivity_at_633_nm": {"ε1": 2.3, "ε2": 19}, "interband_ε2": {"0.5 eV": 85, "0.75 eV": 48, "1 eV": 46, "1.25 eV": 31, "1.5 eV": 29, "2 eV": 19, "3 eV": 15, "5 eV": 10}, "colour_CIELAB": {"L*": 77, "a*": 0, "b*": 1, "C*": 1}, "sunlight_absorbed_by_an_opaque_piece_percent": 43, "daylight_through_a_10_nm_film_percent": 22, "width_of_hyperbolic_range_eV": 0.0, "absorption_of_a_small_sphere_in_water_um2_per_um3": {"400 to 700 nm": 14, "700 to 1350 nm": 4.7}, "mean_interband_ε2_from_800_to_2500_nm": 44}, "structure": {"cell": {"a": 7.777, "c": 3.663}, "sites": [["Hf", "3f", 0.3979, 0, 0], ["Hf", "3g", 0.7506, 0, 0.5], ["Mo", "1a", 0, 0, 0], ["Sb", "2d", "1/3", "2/3", 0.5]], "relaxed_in": "r²SCAN", "starting_structure": "a calculated one from the Open Quantum Materials Database"}, "ground_state": {"method": "r²SCAN", "program": "dft", "energy_above_hull_meV_per_atom": 43, "magnetic_order": "none"}, "notes_on_the_results": {"notes": ["The free electrons' plasma energy is 2.40 eV (1.8 across c and 3.3 along c). The plasmon is given for light polarised along c, where the crystal conducts best. That polarisation's ε₁ first rises through zero at 0.51 eV, but with an ε₂ of 71 that is too damped to count as a plasmon. The lowest zero that is sharp, or has little loss, is the plasmon at 18.29 eV.", "For light polarised along c, the ε₂ of the transitions between bands is already over 1 at 0.3 eV, the lowest energy that is looked at, so no onset is given. A clear window, in which it stays under 1 just above the plasmon, is looked for only where the plasmon lies under 5 eV.", "At 633 nm, by axis, ε is 6.2 + 20i across c and −5.4 + 17i along c. Depending on the polarisation, it reflects 49% across c and 58% along c, a contrast of 9 points.", "The absorption of a small sphere of it in water has no strong, clear peak between 0.5 and 5 eV, but rises to 49 μm² per μm³ by 5 eV. The sphere's plasmon needs ε₁ near −3.5 and a small ε₂.", "From 1.52 eV to 2.22 eV, ε₁ is negative for one polarisation and positive for another, and that is the widest of several such stretches. But to count as hyperbolic it has to be larger in size than ε₂ in both, and no such range is 0.05 eV wide. Within that stretch it comes nearest at 1.96 eV, where ε is 6.2 + 20i across c and −5.3 + 17i along c."]}, "run_times": {"this_property": ["r²SCAN single point with independent-particle optics (9 atoms, 432 k-points, 191 bands, k·p interpolation between the k-points): 3.5 min on 4 vCPUs (Intel Xeon)."]}}